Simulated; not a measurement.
{"formula": "PaPuO4", "space_group": "R-3m", "property": "electric field gradients and quadrupole couplings", "method": {"name": "r²SCAN+U (U = 1 eV on Pu)", "program": "dft", "known_error": "In our tests on 74 crystals, none a known magnet or with a U, 83 quadrupole couplings lay typically 10% from the measured ones, but small ones can be far off, and in four salts with nearly degenerate d orbitals Fe's Mössbauer splittings were mostly 1.6 to 3 times too large."}, "notes": ["The gradients are for atoms at rest. Vzz is the tensor's principal value of largest size. A coupling is the size of eQVzz/h, for the isotope's tabulated quadrupole moment Q (Stone, IAEA, INDC(NDS)-0833, 2021). A site's number counts its element's sites in the structure's order.", "Spin–orbit coupling is left out, which can move the gradients at and beside Pa and Pu. In our tests it moved some heavy elements' by next to nothing, and Bi's in Bi₂Se₃ by over half.", "The gradients are those of the magnetic state, whose order, uneven filling of the orbitals or slight distortion can give a site a gradient or an asymmetry that the structure's symmetry forbids. Where it makes a site's atoms differ, the largest is given. An NQR line leaves out the hyperfine field of that order, which would split it.", "The remaining notes are on the crystal's structure and ground state.", "Few compounds of Pa have been made, so a missing competing phase is likelier than usual.", "The ground state's two gaps alone don't show whether spin–orbit coupling has inverted the bands.", "With spin–orbit coupling a gap in r²SCAN+U is usually too narrow, unless the bands are inverted, so it needn't be nearer the real one than the gap without.", "r²SCAN+U can choose the wrong magnetic order, or give one to a crystal that really has none."], "caution": "The crystal's structure or ground state is in some doubt; see the notes after the results.", "values": {"sites": {"Pa": {"Vzz_1e21_V_per_m2": null}, "Pu": {"Vzz_1e21_V_per_m2": null}, "O1": {"Vzz_1e21_V_per_m2": 0.36, "asymmetry": 0.34, "Vzz_axis": "at right angles to c", "isotope": "17O", "quadrupole_coupling_size_MHz": 0.223, "highest_NQR_line_MHz": 0.065}, "O2": {"Vzz_1e21_V_per_m2": 0.061, "asymmetry": 0.74, "Vzz_axis": "at 62° to its shortest bond (to Pa)", "isotope": "17O", "quadrupole_coupling_size_MHz": 0.038, "highest_NQR_line_MHz": 0.01}}}, "structure": {"cell": {"a": 3.895, "c": 18.72}, "sites": [["Pa", "3a", 0, 0, 0], ["Pu", "3b", 0, 0, 0.5], ["O", "6c", 0, 0, 0.1167], ["O", "6c", 0, 0, 0.3676]], "relaxed_in": "r²SCAN+U (U = 1 eV on Pu)", "starting_structure": "a calculated one from the Alexandria database"}, "ground_state": {"method": "r²SCAN+U", "program": "dft", "energy_above_hull_meV_per_atom": 0, "magnetic_order": "antiferromagnetic"}, "notes_on_the_results": {"notes": ["In 10²¹ V/m², Vzz comes out as −16.7 (asymmetry 0.10) at Pa and +8.11 (asymmetry 0.67) at Pu. That isn't given as a value, since the f shell may be partly filled, and this calculation can't be relied on for which of its orbitals are filled.", "By Löwdin's projections, O1's p orbital along the axis of Vzz holds 1.61 electrons, and the two across it 1.60 each on average; O2's p orbital along the axis of Vzz holds 1.61 electrons, and the two across it 1.59 each on average. These counts move charge from anions to cations, so they compare only between sites with like neighbours, and to about 0.03 electron. In our tests an imbalance of under 0.2 electron followed the gradient poorly.", "The remaining notes are on the crystal's structure and ground state.", "The ground state's moments on plutonium are the spins alone, without the orbital moments that spin–orbit coupling brings. The real moments on plutonium, and their order, may be quite different, or they may vanish.", "An order of the f orbitals strains the crystal by up to 0.4%, which is averaged out in the structure that is given.", "The electrons with a U may settle in several states, and this is the lowest that a search found in this cell."]}, "run_times": {"this_property": ["r²SCAN+U single point with electric field gradients (12 atoms, 240 k-points, spin-polarised): 27 s on 16 vCPUs (Intel Xeon).", "r²SCAN+U single point (12 atoms, 240 k-points, spin-polarised): 13 s on 16 vCPUs (AMD EPYC).", "Together these used 11 vCPU-minutes."]}}